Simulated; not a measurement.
{"formula": "Cu3(TeO3)Cl3", "space_group": "P-1", "property": "magnetic ground state among collinear orders", "method": {"name": "r²SCAN", "program": "dft", "known_error": "On insulators without a U in our tests, it told rightly whether a magnet has a net moment or is an antiferromagnet in 124 of 135, missed measured ordered moments by 0.4 μB on average, and gave an order to 9 of 22 that really have none. Its competing phases and elements may have used any of our builds. Put on one zero, their energies agreed within 0.13 meV per atom in nine of ten, but about one magnetic run in fifty ended in another state."}, "notes": ["The moments are spins alone, and a site's is that within a sphere whose radius is about 0.4 of its atom's shortest bond.", "A label such as Cu1 counts that element's sites, in the structure's order.", "The values with spin–orbit coupling rest on a further run, with no atom moved and the spins started along c. All the others leave it out."], "caution": "Some of these results are doubtful; see the notes after them.", "values": {"magnetic_order": "antiferromagnetic", "kind_of_order_is_decided_in_this_method": true, "net_moment_μB_per_formula_unit": 0.0, "site_moments_μB": {"Cu1": [0.56, -0.56], "Cu2": [0.06, -0.06], "Cu3": [0.6, -0.6], "Cl1": [0.06, -0.06], "Cl2": [0.07, -0.07]}, "with_spin_orbit": {"sizes_of_spin_moments_μB": {"Cu": {"from": 0.06, "to": 0.6}}}, "without_it_on_the_same_k_points": {"sizes_of_spin_moments_μB": {"Cu": {"from": 0.06, "to": 0.6}}}, "list_of_orders": [{"order": "spins opposed in all of the Cu1–Cu1 pairs at 3.04 Å, all of the Cu1–Cu3 pairs at 3.27 Å, all at 4.01 Å and none of the Cu1–Cu1 pairs at 6.89 Å", "energy_meV_per_magnetic_atom": -18.3}, {"order": "the ground state's order (spins opposed in all of the Cu1–Cu1 pairs at 3.04 Å, all of the Cu1–Cu3 pairs at 3.27 Å, all at 4.01 Å and all of the Cu1–Cu1 pairs at 6.89 Å)", "energy_meV_per_magnetic_atom": -18.1}, {"order": "spins opposed in all of the Cu1–Cu1 pairs at 3.04 Å, none of the Cu1–Cu3 pairs at 3.27 Å, all at 4.01 Å and all of the Cu1–Cu1 pairs at 6.89 Å", "energy_meV_per_magnetic_atom": -17.1}, {"order": "parallel spins", "energy_meV_per_magnetic_atom": 0}]}, "structure": {"cell": {"a": 6.262, "b": 6.289, "c": 9.441, "alpha": 80.82, "beta": 75.66, "gamma": 80.94}, "sites": [["Cu", "2i", 0.0292, 0.3874, 0.3633], ["Cu", "2i", 0.2053, 0.3522, 0.9055], ["Cu", "2i", 0.3154, 0.9546, 0.6379], ["O", "2i", 0.0117, 0.8997, 0.663], ["O", "2i", 0.0674, 0.6635, 0.4177], ["O", "2i", 0.3813, 0.9681, 0.4206], ["Te", "2i", 0.2318, 0.8777, 0.2933], ["Cl", "2i", 0.1861, 0.4832, 0.1161], ["Cl", "2i", 0.2656, 0.9971, 0.8799], ["Cl", "2i", 0.3955, 0.5171, 0.6913]], "relaxed_in": "r²SCAN", "starting_structure": "a calculated one from the Open Quantum Materials Database"}, "ground_state": {"method": "r²SCAN", "program": "dft", "energy_above_hull_meV_per_atom": 0}, "notes_on_the_results": {"notes": ["By their coarse meshes of k-points, the list's energies can be several meV off.", "Spins are opposed in all of the Cu1–Cu1 pairs at 3.06 Å and in all of the Cu3–Cu3 pairs at 3.07 Å.", "This is the lowest state found from 44 collinear starts. The list's distances and energies, per magnetic atom, are from rougher runs with fewer k-points, on the structure relaxed from parallel spins. With the two compared states relaxed and with the full k-points, this state lies 20 meV per magnetic atom below parallel spins. The order that is lowest in the list has no final run to set against this one, so the pattern of the opposed spins is in doubt. The list leaves out further states, from −16.6 up. In the list, the state at 0 is a metal. The atoms that count as magnetic here are 2/3 of the Cu.", "The ground state's band edges weren't searched for again with spin–orbit coupling, so its gap with that may be too wide.", "Without a U, the gap in r²SCAN of a compound with moments on an open d shell can be several times too narrow."]}}